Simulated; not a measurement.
{"formula": "La3Fe2Al3", "space_group": "C2/m", "property": "electric field gradients and quadrupole couplings", "method": {"name": "r²SCAN", "program": "dft", "known_error": "In our tests on 74 crystals, none a known magnet or with a U, 83 quadrupole couplings lay typically 10% from the measured ones, but small ones can be far off, and in four salts with nearly degenerate d orbitals Fe's Mössbauer splittings were mostly 1.6 to 3 times too large."}, "notes": ["The gradients are for atoms at rest. Vzz is the tensor's principal value of largest size. A coupling is the size of eQVzz/h, for the isotope's tabulated quadrupole moment Q (Stone, IAEA, INDC(NDS)-0833, 2021). A site's number counts its element's sites in the structure's order.", "The gradients are those of the magnetic state, whose order, uneven filling of the orbitals or slight distortion can give a site a gradient or an asymmetry that the structure's symmetry forbids. Where it makes a site's atoms differ, the largest is given. An NQR line leaves out the hyperfine field of that order, which would split it.", "The remaining notes are on the crystal's structure and ground state.", "r²SCAN puts the magnetic metals Cr, Fe and Co too low in energy beside many of their compounds, so one that has been made can seem unstable, most of all where that element is among its competing phases.", "r²SCAN can give a metal moments that are too large, or that the real one lacks, and can choose the wrong order."], "caution": "Some of these results are doubtful; see the notes after them.", "values": {"sites": {"La1": {"Vzz_1e21_V_per_m2": 6.52, "asymmetry": 0.81, "isotope": "139La", "quadrupole_coupling_size_MHz": 32.5, "highest_NQR_line_MHz": 6.47}, "La2": {"Vzz_1e21_V_per_m2": 8.12, "asymmetry": 0.09, "isotope": "139La", "quadrupole_coupling_size_MHz": 40.4, "highest_NQR_line_MHz": 8.66}, "Fe": {"Vzz_1e21_V_per_m2": 7.89, "asymmetry": 0.78}, "Al1": {"Vzz_1e21_V_per_m2": -1.45, "asymmetry": 0.4, "Vzz_axis": "along b", "isotope": "27Al", "quadrupole_coupling_size_MHz": 5.16, "highest_NQR_line_MHz": 1.5}, "Al2": {"Vzz_1e21_V_per_m2": 2.56, "asymmetry": 0.6, "Vzz_axis": "at 86° to its shortest bond (to Fe)", "isotope": "27Al", "quadrupole_coupling_size_MHz": 9.07, "highest_NQR_line_MHz": 2.56}}}, "structure": {"cell": {"a": 17.03, "b": 4.291, "c": 5.171, "beta": 95.78}, "sites": [["La", "2a", 0, 0, 0], ["La", "4i", 0.1568, 0, 0.5553], ["Fe", "4i", 0.2205, 0, 0.0646], ["Al", "2d", 0, 0.5, 0.5], ["Al", "4i", 0.3594, 0, 0.9539]], "relaxed_in": "r²SCAN", "starting_structure": "a guess, made by putting other elements into a known structure and scaling its cell"}, "ground_state": {"method": "r²SCAN", "program": "dft", "energy_above_hull_meV_per_atom": 142, "magnetic_order": "ferromagnetic"}, "notes_on_the_results": {"notes": ["By Löwdin's projections, Al1's p orbital along the axis of Vzz holds 0.78 electrons, and the two across it 0.68 each on average; Al2's p orbital along the axis of Vzz holds 0.73 electrons, and the two across it 0.83 each on average. These counts move charge from anions to cations, so they compare only between sites with like neighbours, and to about 0.03 electron. In our tests an imbalance of under 0.2 electron followed the gradient poorly.", "At La1, La2 and Fe, a coarser mesh of k-points may change the gradient by up to a quarter, or by 0.04 × 10²¹ V/m² where it is small.", "Where the asymmetry is near 1, Vzz's sign and axis say little."]}, "run_times": {"this_property": ["r²SCAN single point with electric field gradients, 2 runs (8 atoms, spin-polarised): 74 s (1,050 k-points) and 2.2 min (2,250 k-points) on 16 vCPUs (AMD EPYC).", "r²SCAN single point (8 atoms, 576 k-points, spin-polarised): 42 s on 16 vCPUs (AMD EPYC).", "Together these used 66 vCPU-minutes."]}}